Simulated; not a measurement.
{"formula": "CsRb4H5", "space_group": "Immm", "property": "band gap", "method": {"name": "HSE06, without phonons or spin–orbit coupling, but for the values that name the coupling", "program": "dft", "known_error": "In our tests on 150 semiconductors to which it gave 1 to 4 eV, HSE06 missed the measured gap by 0.3 eV on average, and was up to about 1 eV too narrow in ionic ones."}, "notes": ["Coordinates of k are in the reciprocal axes of the conventional cell."], "values": {"band_gap_eV": 3.61, "gap_type": "direct", "valence_top_at": "zone-boundary point k = (0.5, 0.5, 0)", "conduction_bottom_at": "zone-boundary point k = (0.5, 0.5, 0)", "least_direct_gap_eV": 3.61, "band_gap_with_spin_orbit_eV": 3.61}, "structure": {"cell": {"a": 4.243, "b": 6.037, "c": 21.309}, "sites": [["Cs", "2a", 0, 0, 0], ["Rb", "4i", 0, 0, 0.2026], ["Rb", "4i", 0, 0, 0.3986], ["H", "2d", 0.5, 0, 0.5], ["H", "4j", 0.5, 0, 0.1073], ["H", "4j", 0.5, 0, 0.3017]], "relaxed_in": "r²SCAN+rVV10", "starting_structure": "a calculated one from the Alexandria database"}, "ground_state": {"method": "r²SCAN+rVV10", "program": "dft", "energy_above_hull_meV_per_atom": 6, "band_gap_eV": 2.93, "magnetic_order": "none"}, "notes_on_the_results": {"notes": ["The valence bands are as high at the zone-boundary point k = (0, 0.5, 0.5), to within 0.01 eV.", "Spin–orbit coupling doesn't change the gap in r²SCAN on this structure, and so is taken not to change HSE06's."]}, "run_times": {"this_property": ["HSE06 single point with band energies (10 atoms, 48 k-points, bands at 3 k-points): 14 s on 16 vCPUs (Intel Xeon).", "r²SCAN single point, 2 runs (10 atoms): 9 s (36 k-points) and 16 s (200 k-points) on 4 vCPUs (Intel Xeon).", "r²SCAN single point with band energies, 2 runs (10 atoms, 36 k-points): 11 s (bands at 61 k-points) and 12 s (bands at 30 k-points) on 4 vCPUs (Intel Xeon).", "r²SCAN+SOC single point with band energies (10 atoms, 36 k-points, with a search for the band edges over many further k-points): 9 s on 16 vCPUs (Intel Xeon).", "Together these used 9.3 vCPU-minutes.", "Of these, the runs added for a study of the band edges with spin–orbit coupling (methods run: r²SCAN, r²SCAN+SOC) used 5.6 vCPU-minutes.", "A calculation may also rest on runs that weren't added for it."]}}